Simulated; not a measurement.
{"formula": "MgSb", "space_group": "Pbca", "property": "relaxed structure and formation energy", "method": {"name": "r²SCAN+rVV10", "program": "dft"}, "notes": ["A learned potential took the relaxation's first steps, and DFT finished it. No distortion of lower symmetry was looked for, except any that an order of spins or orbitals brings, so the crystal may be unstable against one.", "The values with spin–orbit coupling rest on a further run, with no atom moved. All the others leave it out.", "The hull is built from a list of measured and predicted phases of these elements, in the same method. Most of those were relaxed by a learned potential and then loosely by DFT, which in a few left the potential's cell as it was.", "The formation energy is relative to hcp Mg and rhombohedral Sb.", "Without spin–orbit coupling, a narrow gap in r²SCAN+rVV10 of a compound of Sb, Te, Hg or Tl can be too wide as well as too narrow."], "caution": "Some of these results are doubtful; see the notes after them.", "structure": {"cell": {"a": 6.42, "b": 8.471, "c": 7.898}, "sites": [["Mg", "8c", 0.0144, 0.1001, 0.1872], ["Sb", "8c", 0.167, 0.1069, 0.5499]], "relaxed_in": "r²SCAN+rVV10", "before_relaxation": {"source": "a calculated one from the Alexandria database", "space_group": "Pbca", "cell": {"a": 6.466, "b": 8.53, "c": 8.012}, "sites": [["Mg", "8c", 0.0123, 0.0973, 0.1877], ["Sb", "8c", 0.167, 0.1093, 0.5501]]}}, "values": {"formation_energy_eV_per_atom": -0.362, "energy_above_hull_meV_per_atom": 48, "cohesive_energy_eV_per_atom": 2.67, "band_gap_eV": 0.54, "gap_is_direct": false, "least_direct_gap_eV": 0.75, "density_g_per_cm3": 4.52, "volume_Å3_per_atom": 26.84, "magnetic_order": "none", "formation_energy_with_spin_orbit_eV_per_atom": -0.362, "band_gap_with_spin_orbit_eV": 0.49, "least_direct_gap_with_spin_orbit_eV": 0.7, "dimensions_of_bonding": 3, "is_polar": false, "nearest_neighbours_Å": {"Mg–Sb": 2.88}, "neighbours": {"Mg": "5 Sb at 2.88 to 3.03 Å and 3 Mg (2 at 3.36 and 1 at 3.41 Å)", "Sb": "5 Mg at 2.88 to 3.03 Å and 1 Sb at 2.91 Å"}, "lowest_mixture_of_other_formulas": [{"formula": "Mg3Sb2", "space_group": "Ia-3", "share_of_atoms": 0.833, "formation_energy_eV_per_atom": -0.492, "structure_is_from": "the Materials Project"}, {"formula": "Sb", "share_of_atoms": 0.167}], "energy_above_that_mixture_meV_per_atom": 48}, "notes_on_the_results": {"notes": ["With a gap as narrow as this crystal's, r²SCAN+rVV10 can put the wrong valley lowest, as it does in Ge.", "The Mg₃Sb₂ in the mixture lies 7 meV per atom below its usual form, which is in space group P-3m1 (COD 1539534).", "Another structure of this formula, one built by analogy with a form of ZnSb, in space group Pbca too, lies 3 meV per atom below the crystal, which counts as a tie, and its volume is about 5% larger.", "No moments survive from a start with parallel spins.", "The band gap is indirect, from the zone-boundary point k = (0.5, 0, 0) to a point near k = (0.46, 0, 0.39). The least direct gap lies at a point near k = (0.44, 0, 0.01). Here k is in the reciprocal axes of the conventional cell."], "on_the_method": {"known_error": "On compounds with a large volume per atom in our tests, it missed measured formation enthalpies by 0.06 eV per atom and volumes by 1.7% on average. Its competing phases and elements may have used any of our builds. Put on one zero, their energies agreed within 0.13 meV per atom in nine of ten, but about one magnetic run in fifty ended in another state."}}, "run_times": {"relaxation_and_ground_state": ["The learned potential PET-MAD, first guess at the structure, which DFT may not use (16 atoms): 12 s on 4 vCPUs (AMD EPYC).", "r²SCAN+rVV10 single point, 2 runs (16 atoms): 14 s (36 k-points) and 19 s (24 k-points, spin-polarised) on 4 vCPUs (AMD EPYC).", "r²SCAN+rVV10 single point (16 atoms, 96 k-points): 9 s on 16 vCPUs (AMD EPYC).", "r²SCAN+rVV10 relaxation (16 atoms, 48 k-points, 8 steps): 14 s on 16 vCPUs (AMD EPYC).", "r²SCAN+rVV10 single point with band energies, 3 runs (16 atoms, 54 k-points): from 9 s (bands at 30 k-points) to 15 s (bands at 88 k-points) on 16 vCPUs (AMD EPYC), summing to 35 s.", "r²SCAN+rVV10+SOC single point with band energies (16 atoms, 36 k-points, bands at 16 k-points): 19 s on 16 vCPUs (AMD EPYC).", "Together these used 24 vCPU-minutes."]}}